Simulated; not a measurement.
{"formula": "C13H16S5", "space_group": "P2_1", "property": "band gap", "method": {"name": "HSE06, without phonons or spin–orbit coupling, but for the values that name the coupling", "program": "dft", "known_error": ""}, "notes": ["HSE06's band edges were sought on its k-mesh, at points where the ground state's bands lie at or near their edges, and where its own levels pointed to a narrower gap. So a place that symmetry doesn't fix is usually taken from those bands, and is only rough.", "Coordinates of k are in the reciprocal axes of the conventional cell."], "structure": {"cell": {"a": 7.112, "b": 9.367, "c": 11.226, "beta": 106.26}, "sites": [["C", "2a", 0.0601, 0, 0.2399], ["C", "2a", 0.0736, 0.0147, 0.3779], ["C", "2a", 0.0961, 0.3925, 0.825], ["C", "2a", 0.1567, 0.2698, 0.1535], ["C", "2a", 0.1603, 0.8905, 0.5864], ["C", "2a", 0.2018, 0.8942, 0.4601], ["C", "2a", 0.2052, 0.7402, 0.4177], ["C", "2a", 0.2385, 0.1205, 0.4418], ["C", "2a", 0.2623, 0.9594, 0.2233], ["C", "2a", 0.307, 0.2126, 0.1161], ["C", "2a", 0.3786, 0.9918, 0.4596], ["C", "2a", 0.395, 0.482, 0.1538], ["C", "2a", 0.4393, 0.9759, 0.3398], ["H", "2a", 0.0121, 0.8507, 0.5763], ["H", "2a", 0.0727, 0.5314, 0.6105], ["H", "2a", 0.0648, 0.6873, 0.4085], ["H", "2a", 0.0721, 0.2899, 0.7773], ["H", "2a", 0.0915, 0.3762, 0.9204], ["H", "2a", 0.1749, 0.9939, 0.6326], ["H", "2a", 0.2222, 0.1625, 0.5287], ["H", "2a", 0.2428, 0.4298, 0.8271], ["H", "2a", 0.2439, 0.7264, 0.3312], ["H", "2a", 0.2517, 0.8466, 0.1971], ["H", "2a", 0.2611, 0.8171, 0.6484], ["H", "2a", 0.2672, 0.2089, 0.386], ["H", "2a", 0.3151, 0.6823, 0.489], ["H", "2a", 0.466, 0.3828, 0.6565], ["H", "2a", 0.5057, 0.9885, 0.5415], ["H", "2a", 0.4748, 0.5701, 0.67], ["S", "2a", 0.0446, 0.6718, 0.8384], ["S", "2a", 0.1767, 0.4509, 0.1897], ["S", "2a", 0.3146, 0.032, 0.0838], ["S", "2a", 0.4925, 0.3292, 0.109], ["S", "2a", 0.4977, 0.1402, 0.837]], "relaxed_in": "r²SCAN+rVV10", "starting_structure": "a measured one from the Crystallography Open Database"}, "values": {"band_gap_eV": 2.83, "gap_type": "indirect, but nearly direct", "valence_top_at": "near k = (0.25, 0, −0.51)", "conduction_bottom_at": "zone-boundary point k = (0.5, 0, 0)", "least_direct_gap_eV": 2.85, "least_direct_gap_at": "near k = (0.25, 0, −0.51)", "band_gap_with_spin_orbit_eV": 2.83}, "ground_state": {"method": "r²SCAN+rVV10", "program": "dft", "energy_above_hull_meV_per_atom": 154, "band_gap_eV": 2.2, "magnetic_order": "none"}, "notes_on_the_results": {"notes": ["Spin–orbit coupling doesn't change the gap in r²SCAN on this structure, and so is taken not to change HSE06's."]}, "run_times": {"this_property": ["HSE06 single point with band energies (68 atoms, 16 k-points, bands at 5 k-points): 66 s on 32 vCPUs (Intel Xeon).", "r²SCAN single point, 2 runs (68 atoms): 12 s (16 k-points) and 38 s (60 k-points) on 16 vCPUs (Intel Xeon).", "r²SCAN single point with band energies, 2 runs (68 atoms, 16 k-points): 54 s (bands at 25 k-points) and 66 s (bands at 48 k-points) on 16 vCPUs (Intel Xeon).", "r²SCAN+SOC single point with band energies (68 atoms, 16 k-points, with a search for the band edges over many further k-points): 5.9 min on 16 vCPUs (Intel Xeon).", "Together these used 2.9 vCPU-hours.", "Of these, the runs added for a study of the band edges with spin–orbit coupling (methods run: r²SCAN, r²SCAN+SOC) used 2.3 vCPU-hours.", "A calculation may also rest on runs that weren't added for it."]}}